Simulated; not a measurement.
{"material": "amorphous Hf₀.₇Al₀.₃O₁.₅₉N₀.₁₈ on SiGe", "family": "amorphous insulators on silicon, germanium and other cubic channels", "design": {"channel": "SiGe", "host": "Hf", "guest": "Al", "share": 0.3, "nitrogen": 0.1}, "what": "one periodic stack of amorphous Hf₀.₇Al₀.₃O₁.₅₉N₀.₁₈ and SiGe(001), with two interfaces", "formula": "Al13Hf31Ge44N9O84Si44", "method": "A stack is periodic, with two abrupt interfaces on SiGe(001), and has no native oxide, interlayer, hydrogen or fixed charge. The insulator has just enough extra anions to take the electrons of the faces' cut bonds. The channel is an unstrained, ordered cell of eight atoms, and not a random alloy. The insulator was melted and quenched between the faces by the learned potential PET-MAD, with every mass set to 25 u, under restraints that keep the channel whole, its back bonds free of anions, the anions apart and the film unpolarised. Then r²SCAN relaxed it for up to about eight steps at one k-point, with the channel's inner planes held, and lined up the two sides by the potentials at their atoms. The insulator's edges are medians over 6 cells of the glass alone, which PET-MAD quenched and r²SCAN relaxed. They are from PBE0 with 1/ε∞ of exact exchange, in one snapshot of PET-MAD's zero-point and 300 K vibrations. The channel's edges are HSE06's at r²SCAN's lattice, with the valence edge raised as spin–orbit coupling raises r²SCAN's. The code is our DFT code, but for the channel's lattice and spin–orbit shift and the glass's ε∞, which are VASP's.", "check_against_measurements": {"summary": "This method failed its check, against internal photoemission from one group on 12 channels and photoemission from seven groups on silicon. Between channels, a change in the insulator's conduction edge over the channel's valence edge was 0.68 eV off (root mean square), where 0.5 was allowed and predicting no change gives 0.70. A change of insulator was 0.69 eV off for electrons, against 0.64, and 0.87 for holes, against 0.92. Without silica, both were about twice as far off as predicting no change. Against internal photoemission, the conduction edges of insulators other than silica lay 0.5 eV too low on silicon, on average, and 0.5 eV too high on germanium. Barriers for holes were 0.7 eV too high on average, and Al₂O₃'s and HfO₂'s on silicon 0.9 to 2.3 eV too high. Nine of the alloy channels weren't compared, SiGe among them. The channel's gap, which the barrier for electrons subtracts, is unchecked, as are the density, the permittivity and the bonds.", "properties": {}}, "caveats": ["The potential feels no long-range field, and it sets where the ions near the interface end up, and so the interface's dipole. Melting eight pairs again in r²SCAN moved their mean barriers by up to 0.7 eV, and the standard errors leave that out.", "A stack has a gap if r²SCAN gives it over 0.3 eV at its one k-point. The others are averaged in, and the mean is unsound if they are the majority.", "By our own rule, a cell is partly crystallised if its cations' strongest Bragg peak is over half a perfect crystal's. Glassy ones have 0.15 to 0.4 of it, and some lie between.", "The hybrid's gaps of these glasses can miss those of real films by about 2 eV either way. Silica's is 9.9 eV against a measured 8.9 (Afanas'ev and Stesmans, 2000)."], "this_stack": {"electron_barrier_ev": 2.305, "hole_barrier_ev": 2.281, "r2scan_gap_at_one_k_point_ev": 0.603}, "mean_of_all_stacks": {"electron_barrier_ev": 1.934, "hole_barrier_ev": 2.651, "percent_with_a_gap": 100.0}, "partly_crystallised": false, "strongest_bragg_peak_of_the_cations": 0.229, "mean_atom_of_the_channel_faces": {"bonds_to_insulator_anions": 1.875, "bonds_to_insulator_cations": 0.0, "bonds_along_the_face": 0.0, "share_with_under_four_bonds": 0.125}, "largest_force_left_ev_angstrom": 0.267, "quench_ps": 13.8, "structure_from_learned_potential": {"lattice_angstrom": [[11.106, 0.0, 0.0], [0.0, 11.106, 0.0], [0.0, 0.0, 29.768]], "sites_fractional": [["Si", 0.9974, 0.9755, 0.4538], ["Ge", 0.2772, 0.247, 0.476], ["Si", 0.0297, 0.4928, 0.4747], ["Ge", 0.2084, 0.7322, 0.4683], ["Si", 0.5301, 0.0185, 0.4681], ["Ge", 0.7185, 0.2426, 0.4644], ["Si", 0.471, 0.4752, 0.4683], ["Ge", 0.768, 0.7734, 0.4693], ["Si", 0.1307, 0.3619, 0.4248], ["Ge", 0.3839, 0.1178, 0.4218], ["Si", 0.1205, 0.8595, 0.4109], ["Ge", 0.3725, 0.6257, 0.4245], ["Si", 0.6051, 0.3766, 0.4175], ["Ge", 0.8763, 0.1288, 0.4204], ["Si", 0.6278, 0.88, 0.4202], ["Ge", 0.8793, 0.6073, 0.428], ["Si", 0.0047, 0.2512, 0.3748], ["Ge", 0.2496, 0.9995, 0.3735], ["Si", 0.9905, 0.7344, 0.3725], ["Ge", 0.2459, 0.4988, 0.3758], ["Si", 0.497, 0.2444, 0.372], ["Ge", 0.7486, 0.0034, 0.3726], ["Si", 0.5015, 0.7495, 0.3763], ["Ge", 0.7442, 0.5002, 0.3758], ["Si", 0.1223, 0.125, 0.3265], ["Ge", 0.3778, 0.375, 0.3265], ["Si", 0.1223, 0.625, 0.3265], ["Ge", 0.3778, 0.875, 0.3265], ["Si", 0.6223, 0.125, 0.3265], ["Ge", 0.8778, 0.375, 0.3265], ["Si", 0.6223, 0.625, 0.3265], ["Ge", 0.8778, 0.875, 0.3265], ["Si", 0.0027, 0.0, 0.2798], ["Ge", 0.2472, 0.25, 0.2798], ["Si", 0.0027, 0.5, 0.2798], ["Ge", 0.2472, 0.75, 0.2798], ["Si", 0.5027, 0.0, 0.2798], ["Ge", 0.7472, 0.25, 0.2798], ["Si", 0.5027, 0.5, 0.2798], ["Ge", 0.7472, 0.75, 0.2798], ["Si", 0.1223, 0.375, 0.2332], ["Ge", 0.3778, 0.125, 0.2332], ["Si", 0.1223, 0.875, 0.2332], ["Ge", 0.3778, 0.625, 0.2332], ["Si", 0.6223, 0.375, 0.2332], ["Ge", 0.8778, 0.125, 0.2332], ["Si", 0.6223, 0.875, 0.2332], ["Ge", 0.8778, 0.625, 0.2332], ["Si", 0.0027, 0.25, 0.1865], ["Ge", 0.2472, 0.0, 0.1865], ["Si", 0.0027, 0.75, 0.1865], ["Ge", 0.2472, 0.5, 0.1865], ["Si", 0.5027, 0.25, 0.1865], ["Ge", 0.7472, 0.0, 0.1865], ["Si", 0.5027, 0.75, 0.1865], ["Ge", 0.7472, 0.5, 0.1865], ["Si", 0.1223, 0.125, 0.1399], ["Ge", 0.3778, 0.375, 0.1399], ["Si", 0.1223, 0.625, 0.1399], ["Ge", 0.3778, 0.875, 0.1399], ["Si", 0.6223, 0.125, 0.1399], ["Ge", 0.8778, 0.375, 0.1399], ["Si", 0.6223, 0.625, 0.1399], ["Ge", 0.8778, 0.875, 0.1399], ["Si", 0.0039, 0.9957, 0.0931], ["Ge", 0.2476, 0.2488, 0.096], ["Si", 0.0071, 0.5005, 0.0931], ["Ge", 0.252, 0.748, 0.0941], ["Si", 0.5072, 0.001, 0.091], ["Ge", 0.7373, 0.2569, 0.0924], ["Si", 0.5111, 0.5032, 0.0905], ["Ge", 0.7601, 0.7409, 0.0896], ["Si", 0.1291, 0.3748, 0.0493], ["Ge", 0.3841, 0.1427, 0.048], ["Si", 0.133, 0.8735, 0.0467], ["Ge", 0.3965, 0.6436, 0.0469], ["Si", 0.6267, 0.3804, 0.0383], ["Ge", 0.8787, 0.1361, 0.0516], ["Si", 0.6373, 0.8747, 0.0455], ["Ge", 0.9105, 0.6252, 0.038], ["Si", 0.0122, 0.2429, 0.0051], ["Ge", 0.2243, 0.0417, 0.0061], ["Si", 0.0781, 0.7205, 0.9926], ["Ge", 0.2762, 0.4929, 0.0093], ["Si", 0.465, 0.2874, 0.9956], ["Ge", 0.7812, 0.9928, 0.0025], ["Si", 0.5037, 0.785, 0.9956], ["Ge", 0.806, 0.4718, 0.9909], ["Hf", 0.3667, 0.2309, 0.5908], ["O", 0.8588, 0.1047, 0.7332], ["Hf", 0.8281, 0.4197, 0.8078], ["O", 0.1328, 0.2265, 0.8447], ["Hf", 0.1733, 0.8697, 0.8103], ["O", 0.9773, 0.0659, 0.6625], ["O", 0.7626, 0.3188, 0.6028], ["O", 0.5331, 0.2946, 0.574], ["O", 0.2983, 0.6104, 0.5571], ["Hf", 0.1925, 0.6403, 0.9032], ["N", 0.1773, 0.0864, 0.7191], ["O", 0.9022, 0.9223, 0.975], ["O", 0.6697, 0.9821, 0.908], ["O", 0.1012, 0.8346, 0.6882], ["O", 0.5121, 0.0661, 0.5973], ["O", 0.8723, 0.8335, 0.7057], ["O", 0.4766, 0.3548, 0.7431], ["N", 0.7971, 0.5426, 0.5645], ["O", 0.2299, 0.9834, 0.9479], ["N", 0.9108, 0.8102, 0.5927], ["O", 0.4346, 0.7799, 0.5741], ["Al", 0.4784, 0.6985, 0.9034], ["Hf", 0.0424, 0.4406, 0.7256], ["Hf", 0.5686, 0.0943, 0.6666], ["O", 0.9154, 0.3325, 0.8618], ["Hf", 0.205, 0.5372, 0.6093], ["O", 0.7199, 0.2489, 0.9159], ["Hf", 0.9294, 0.9425, 0.5483], ["O", 0.236, 0.7479, 0.7599], ["O", 0.0783, 0.9549, 0.8695], ["O", 0.9252, 0.3243, 0.9693], ["O", 0.2096, 0.7093, 0.8416], ["O", 0.4525, 0.3256, 0.8785], ["N", 0.3702, 0.3935, 0.9727], ["O", 0.2173, 0.3332, 0.7235], ["O", 0.03, 0.3185, 0.7786], ["O", 0.7291, 0.1014, 0.6312], ["O", 0.3635, 0.1918, 0.7984], ["O", 0.8925, 0.364, 0.7009], ["O", 0.4769, 0.9523, 0.5111], ["O", 0.7194, 0.7843, 0.5251], ["O", 0.0735, 0.0216, 0.4971], ["O", 0.1762, 0.5163, 0.6794], ["O", 0.5514, 0.4889, 0.6792], ["O", 0.5495, 0.6974, 0.9562], ["Hf", 0.3325, 0.612, 0.7958], ["Hf", 0.4954, 0.8746, 0.7382], ["N", 0.539, 0.54, 0.5122], ["O", 0.2326, 0.1401, 0.6293], ["Al", 0.8713, 0.2672, 0.9151], ["N", 0.0903, 0.1248, 0.985], ["O", 0.1101, 0.6111, 0.4853], ["Al", 0.4363, 0.0525, 0.822], ["O", 0.4209, 0.2253, 0.6643], ["Hf", 0.6461, 0.4467, 0.5589], ["Hf", 0.2419, 0.7021, 0.6944], ["Hf", 0.9876, 0.1013, 0.8435], ["O", 0.6166, 0.1273, 0.4889], ["Al", 0.3016, 0.1139, 0.6825], ["O", 0.7294, 0.5341, 0.7595], ["O", 0.0229, 0.571, 0.8815], ["Hf", 0.9028, 0.7054, 0.7591], ["O", 0.2904, 0.9472, 0.5764], ["Al", 0.192, 0.0316, 0.54], ["O", 0.9891, 0.2662, 0.6202], ["O", 0.7667, 0.5486, 0.8471], ["O", 0.1782, 0.7245, 0.6203], ["O", 0.3486, 0.5659, 0.732], ["Hf", 0.1887, 0.2028, 0.7728], ["Hf", 0.9787, 0.7284, 0.6498], ["Hf", 0.6835, 0.1717, 0.5704], ["Hf", 0.5861, 0.1402, 0.9035], ["O", 0.4963, 0.5123, 0.8123], ["O", 0.8083, 0.5249, 0.9365], ["Al", 0.3612, 0.4186, 0.9104], ["O", 0.0806, 0.7776, 0.9415], ["O", 0.4223, 0.0169, 0.6987], ["Hf", 0.3576, 0.4204, 0.6902], ["Al", 0.8659, 0.6097, 0.8912], ["O", 0.8001, 0.6734, 0.6539], ["Al", 0.3663, 0.9333, 0.9246], ["O", 0.3811, 0.573, 0.8955], ["O", 0.9491, 0.1246, 0.9108], ["O", 0.9938, 0.6181, 0.7085], ["O", 0.0005, 0.419, 0.5204], ["O", 0.5696, 0.5904, 0.5958], ["O", 0.8485, 0.7671, 0.8899], ["Hf", 0.5239, 0.6633, 0.6591], ["Hf", 0.0227, 0.9824, 0.7224], ["O", 0.4407, 0.9061, 0.9768], ["Hf", 0.0422, 0.9803, 0.9375], ["O", 0.5709, 0.1577, 0.8352], ["O", 0.3284, 0.9487, 0.7995], ["Hf", 0.4973, 0.3193, 0.8129], ["O", 0.2031, 0.4437, 0.9006], ["O", 0.594, 0.74, 0.8643], ["N", 0.8177, 0.0343, 0.8281], ["O", 0.6305, 0.8045, 0.6307], ["O", 0.3583, 0.5884, 0.6472], ["O", 0.9021, 0.881, 0.4808], ["Hf", 0.8513, 0.201, 0.6712], ["Al", 0.7235, 0.8163, 0.6818], ["Hf", 0.7523, 0.7105, 0.5869], ["O", 0.3742, 0.3747, 0.4861], ["O", 0.399, 0.7864, 0.6863], ["O", 0.4271, 0.0273, 0.8829], ["O", 0.4752, 0.7383, 0.7858], ["N", 0.2716, 0.1781, 0.5321], ["O", 0.0154, 0.8285, 0.7772], ["Al", 0.4478, 0.9386, 0.5677], ["O", 0.2268, 0.4679, 0.8075], ["Al", 0.4577, 0.6302, 0.5541], ["O", 0.564, 0.9906, 0.7856], ["Hf", 0.0967, 0.406, 0.8462], ["O", 0.0786, 0.0418, 0.7894], ["Al", 0.2659, 0.7803, 0.5721], ["Hf", 0.7165, 0.1078, 0.7805], ["Hf", 0.92, 0.4163, 0.5809], ["O", 0.2017, 0.8167, 0.5188], ["O", 0.5048, 0.1843, 0.961], ["O", 0.1761, 0.6075, 0.9777], ["O", 0.2972, 0.3811, 0.6152], ["Hf", 0.6254, 0.6447, 0.8042], ["O", 0.669, 0.2259, 0.6978], ["O", 0.065, 0.0348, 0.5776], ["O", 0.6447, 0.9572, 0.7028], ["Hf", 0.6454, 0.3924, 0.7245], ["O", 0.7608, 0.77, 0.7974], ["O", 0.0216, 0.5419, 0.6114], ["O", 0.7357, 0.3072, 0.5193], ["Al", 0.0756, 0.133, 0.6233], ["O", 0.8036, 0.0596, 0.5462], ["O", 0.6144, 0.7341, 0.7159], ["N", 0.6944, 0.3027, 0.7875], ["O", 0.3434, 0.786, 0.9071], ["Hf", 0.7382, 0.8742, 0.8609], ["O", 0.9664, 0.5324, 0.7852]]}, "structure_after_r2scan": {"lattice_angstrom": [[11.106, 0.0, 0.0], [0.0, 11.106, 0.0], [0.0, 0.0, 29.768]], "sites_fractional": [["Si", 0.9977, 0.9732, 0.4598], ["Ge", 0.2729, 0.2534, 0.4738], ["Si", 0.0194, 0.4883, 0.4702], ["Ge", 0.2056, 0.7199, 0.4634], ["Si", 0.5285, 0.0201, 0.4663], ["Ge", 0.7198, 0.243, 0.4646], ["Si", 0.4724, 0.4763, 0.4652], ["Ge", 0.7696, 0.7771, 0.4689], ["Si", 0.1262, 0.3595, 0.4229], ["Ge", 0.3801, 0.1195, 0.4218], ["Si", 0.1168, 0.8613, 0.4123], ["Ge", 0.3738, 0.6251, 0.4219], ["Si", 0.6088, 0.3751, 0.4168], ["Ge", 0.8802, 0.1275, 0.4236], ["Si", 0.6294, 0.8802, 0.4201], ["Ge", 0.8751, 0.6119, 0.4274], ["Si", 0.0025, 0.2479, 0.3741], ["Ge", 0.2479, 0.9984, 0.3733], ["Si", 0.9897, 0.7366, 0.3721], ["Ge", 0.2443, 0.4967, 0.3748], ["Si", 0.4964, 0.2439, 0.3718], ["Ge", 0.7509, 0.0047, 0.3732], ["Si", 0.5023, 0.7506, 0.3751], ["Ge", 0.7446, 0.5, 0.3746], ["Si", 0.1223, 0.125, 0.3265], ["Ge", 0.3778, 0.375, 0.3265], ["Si", 0.1223, 0.625, 0.3265], ["Ge", 0.3778, 0.875, 0.3265], ["Si", 0.6223, 0.125, 0.3265], ["Ge", 0.8778, 0.375, 0.3265], ["Si", 0.6223, 0.625, 0.3265], ["Ge", 0.8778, 0.875, 0.3265], ["Si", 0.0027, 0.0, 0.2798], ["Ge", 0.2472, 0.25, 0.2798], ["Si", 0.0027, 0.5, 0.2798], ["Ge", 0.2472, 0.75, 0.2798], ["Si", 0.5027, 0.0, 0.2798], ["Ge", 0.7472, 0.25, 0.2798], ["Si", 0.5027, 0.5, 0.2798], ["Ge", 0.7472, 0.75, 0.2798], ["Si", 0.1223, 0.375, 0.2332], ["Ge", 0.3778, 0.125, 0.2332], ["Si", 0.1223, 0.875, 0.2332], ["Ge", 0.3778, 0.625, 0.2332], ["Si", 0.6223, 0.375, 0.2332], ["Ge", 0.8778, 0.125, 0.2332], ["Si", 0.6223, 0.875, 0.2332], ["Ge", 0.8778, 0.625, 0.2332], ["Si", 0.0027, 0.25, 0.1865], ["Ge", 0.2472, 0.0, 0.1865], ["Si", 0.0027, 0.75, 0.1865], ["Ge", 0.2472, 0.5, 0.1865], ["Si", 0.5027, 0.25, 0.1865], ["Ge", 0.7472, 0.0, 0.1865], ["Si", 0.5027, 0.75, 0.1865], ["Ge", 0.7472, 0.5, 0.1865], ["Si", 0.1223, 0.125, 0.1399], ["Ge", 0.3778, 0.375, 0.1399], ["Si", 0.1223, 0.625, 0.1399], ["Ge", 0.3778, 0.875, 0.1399], ["Si", 0.6223, 0.125, 0.1399], ["Ge", 0.8778, 0.375, 0.1399], ["Si", 0.6223, 0.625, 0.1399], ["Ge", 0.8778, 0.875, 0.1399], ["Si", 0.0013, 0.9965, 0.093], ["Ge", 0.2452, 0.2498, 0.0954], ["Si", 0.0047, 0.5017, 0.0933], ["Ge", 0.2494, 0.7502, 0.0942], ["Si", 0.5037, 0.0034, 0.0912], ["Ge", 0.7335, 0.2592, 0.0927], ["Si", 0.5081, 0.5065, 0.0901], ["Ge", 0.7588, 0.7423, 0.0898], ["Si", 0.1234, 0.3754, 0.0488], ["Ge", 0.3786, 0.141, 0.0464], ["Si", 0.1304, 0.876, 0.0459], ["Ge", 0.3906, 0.6458, 0.0459], ["Si", 0.6182, 0.3793, 0.0374], ["Ge", 0.8781, 0.1426, 0.0523], ["Si", 0.6311, 0.8747, 0.0458], ["Ge", 0.9071, 0.6269, 0.0382], ["Si", 0.0067, 0.2458, 0.0028], ["Ge", 0.2161, 0.0442, 0.0042], ["Si", 0.0728, 0.7228, 0.9924], ["Ge", 0.2687, 0.4943, 0.0091], ["Si", 0.4552, 0.2882, 0.9945], ["Ge", 0.7861, 0.9882, 0.0078], ["Si", 0.497, 0.7886, 0.9952], ["Ge", 0.7954, 0.4786, 0.992], ["Hf", 0.3617, 0.2377, 0.5898], ["O", 0.8438, 0.1061, 0.7336], ["Hf", 0.8078, 0.4276, 0.8111], ["O", 0.11, 0.2318, 0.8356], ["Hf", 0.1622, 0.866, 0.807], ["O", 0.9395, 0.0493, 0.6601], ["O", 0.7751, 0.2943, 0.6029], ["O", 0.5316, 0.2984, 0.576], ["O", 0.2971, 0.6033, 0.5548], ["Hf", 0.1826, 0.6415, 0.9021], ["N", 0.1378, 0.1023, 0.7036], ["O", 0.8943, 0.9251, 0.9732], ["O", 0.6499, 0.989, 0.9057], ["O", 0.0725, 0.8178, 0.6862], ["O", 0.4919, 0.069, 0.5953], ["O", 0.8409, 0.8445, 0.7148], ["O", 0.4731, 0.3597, 0.7412], ["N", 0.7876, 0.5345, 0.5707], ["O", 0.2222, 0.9862, 0.9459], ["N", 0.9112, 0.8001, 0.5903], ["O", 0.4221, 0.7845, 0.5704], ["Al", 0.4648, 0.697, 0.9052], ["Hf", 0.0056, 0.4403, 0.7164], ["Hf", 0.5508, 0.0939, 0.6662], ["O", 0.9052, 0.3399, 0.8612], ["Hf", 0.2037, 0.5389, 0.6067], ["O", 0.7119, 0.2487, 0.9116], ["Hf", 0.9303, 0.9509, 0.5549], ["O", 0.2236, 0.7506, 0.757], ["O", 0.0731, 0.9539, 0.8662], ["O", 0.9168, 0.3205, 0.9669], ["O", 0.2031, 0.707, 0.8397], ["O", 0.4373, 0.3226, 0.8769], ["N", 0.3565, 0.3915, 0.9719], ["O", 0.221, 0.3331, 0.7167], ["O", 0.02, 0.3149, 0.7655], ["O", 0.7073, 0.0944, 0.6306], ["O", 0.346, 0.1921, 0.7935], ["O", 0.8365, 0.3733, 0.7023], ["O", 0.4718, 0.9578, 0.5093], ["O", 0.7091, 0.7691, 0.5228], ["O", 0.0684, 0.0185, 0.505], ["O", 0.1324, 0.5496, 0.6765], ["O", 0.5512, 0.4923, 0.6781], ["O", 0.5406, 0.6973, 0.9568], ["Hf", 0.3187, 0.6106, 0.7921], ["Hf", 0.4778, 0.8757, 0.7371], ["N", 0.5365, 0.5415, 0.5101], ["O", 0.2335, 0.1364, 0.6231], ["Al", 0.8641, 0.2639, 0.9124], ["N", 0.0833, 0.1266, 0.9824], ["O", 0.1146, 0.5941, 0.4806], ["Al", 0.42, 0.0548, 0.8186], ["O", 0.413, 0.2284, 0.6636], ["Hf", 0.6325, 0.4482, 0.5578], ["Hf", 0.2308, 0.7061, 0.6915], ["Hf", 0.9812, 0.0949, 0.8385], ["O", 0.6147, 0.1293, 0.4872], ["Al", 0.2892, 0.1208, 0.6795], ["O", 0.7168, 0.5436, 0.7628], ["O", 0.0108, 0.5808, 0.8805], ["Hf", 0.8748, 0.7088, 0.7597], ["O", 0.2703, 0.9477, 0.5703], ["Al", 0.175, 0.064, 0.5497], ["O", 0.9911, 0.2769, 0.6417], ["O", 0.7507, 0.5572, 0.8507], ["O", 0.1745, 0.7262, 0.6156], ["O", 0.3307, 0.565, 0.7289], ["Hf", 0.1696, 0.2092, 0.7641], ["Hf", 0.9782, 0.6998, 0.6449], ["Hf", 0.674, 0.1655, 0.5693], ["Hf", 0.5707, 0.1491, 0.8999], ["O", 0.4776, 0.5142, 0.8128], ["O", 0.8019, 0.5379, 0.939], ["Al", 0.3453, 0.4152, 0.909], ["O", 0.0718, 0.7794, 0.9413], ["O", 0.4009, 0.0221, 0.7], ["Hf", 0.3638, 0.4166, 0.6895], ["Al", 0.8558, 0.6201, 0.8922], ["O", 0.7936, 0.6879, 0.6529], ["Al", 0.3581, 0.9345, 0.9228], ["O", 0.3689, 0.5711, 0.8993], ["O", 0.9442, 0.1234, 0.9062], ["O", 0.9372, 0.607, 0.7092], ["O", 0.9794, 0.4157, 0.5152], ["O", 0.5572, 0.5929, 0.5938], ["O", 0.8354, 0.7774, 0.8899], ["Hf", 0.5136, 0.666, 0.6574], ["Hf", 0.9867, 0.9746, 0.7207], ["O", 0.4337, 0.9081, 0.9753], ["Hf", 0.036, 0.9815, 0.9346], ["O", 0.5539, 0.1612, 0.8313], ["O", 0.3177, 0.9474, 0.7946], ["Hf", 0.4794, 0.3221, 0.8092], ["O", 0.1885, 0.445, 0.8959], ["O", 0.5756, 0.7428, 0.8657], ["N", 0.8061, 0.0362, 0.8259], ["O", 0.6199, 0.8063, 0.6284], ["O", 0.347, 0.5864, 0.6477], ["O", 0.8992, 0.8818, 0.4853], ["Hf", 0.8304, 0.197, 0.6688], ["Al", 0.7094, 0.8201, 0.6809], ["Hf", 0.7447, 0.7137, 0.5863], ["O", 0.3752, 0.3768, 0.4821], ["O", 0.3891, 0.7907, 0.683], ["O", 0.4114, 0.0288, 0.8797], ["O", 0.4604, 0.7369, 0.7842], ["N", 0.2623, 0.197, 0.5318], ["O", 0.0007, 0.8211, 0.778], ["Al", 0.4292, 0.9438, 0.5644], ["O", 0.2209, 0.4607, 0.804], ["Al", 0.4528, 0.6361, 0.5506], ["O", 0.5514, 0.9899, 0.7848], ["Hf", 0.0815, 0.4148, 0.8403], ["O", 0.0738, 0.0373, 0.7823], ["Al", 0.2551, 0.7808, 0.567], ["Hf", 0.6997, 0.1115, 0.7795], ["Hf", 0.9099, 0.4089, 0.5779], ["O", 0.1963, 0.7979, 0.5134], ["O", 0.4955, 0.1888, 0.9587], ["O", 0.1683, 0.6087, 0.9773], ["O", 0.2905, 0.3833, 0.617], ["Hf", 0.6065, 0.6472, 0.807], ["O", 0.6505, 0.2199, 0.6991], ["O", 0.0466, 0.0643, 0.5854], ["O", 0.6232, 0.956, 0.7012], ["Hf", 0.6529, 0.3966, 0.7225], ["O", 0.7375, 0.7752, 0.7993], ["O", 0.0183, 0.5348, 0.6045], ["O", 0.7295, 0.3085, 0.5202], ["Al", 0.0738, 0.1333, 0.642], ["O", 0.7899, 0.049, 0.5465], ["O", 0.6003, 0.7347, 0.7137], ["N", 0.6801, 0.3088, 0.7876], ["O", 0.3309, 0.7854, 0.9079], ["Hf", 0.7216, 0.8799, 0.8602], ["O", 0.9571, 0.5187, 0.7876]]}, "definitions": "The barrier for holes is the channel's valence edge less the insulator's, and that for electrons is the insulator's conduction edge less the channel's. By our own rule, the glass's valence edge passes over one filled level for every 20 anions, which in oxides usually puts it 0.2 to 0.7 eV under the highest, and with nitrogen can put it further. Its conduction edge passes over up to as many empty levels that are spread over fewer than ten atoms.", "run_times": ["r²SCAN and HSE06 on the channel's crystal in our DFT code (8 atoms): 40 s on 16 vCPUs (AMD EPYC).", "melt, quench and vibrations of the glass with PET-MAD, 6 runs (110 atoms): 923 to 3,833 s each on 4 vCPUs (AMD EPYC, Intel Xeon).", "r²SCAN relaxation of the glass in our DFT code, 6 runs (110 atoms): 188 to 719 s each on 16 vCPUs (AMD EPYC, Intel Xeon).", "levels of the glass in our DFT code, once with HSE06 and twice with dielectric-dependent PBE0, 6 runs (110 atoms): 466 to 1,047 s each on 16 vCPUs (AMD EPYC, Intel Xeon).", "melt and quench of the insulator on the channel with PET-MAD, 10 runs (225 atoms): 589 to 947 s each on 16 vCPUs (AMD EPYC, Intel Xeon).", "r²SCAN relaxation of the stack in our DFT code, 10 runs (225 atoms): 193 to 536 s each on 16 vCPUs (AMD EPYC, Intel Xeon)."]}